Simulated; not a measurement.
{"property": "core-level binding energies and their shifts (XPS)", "surface": "amorphous Si₃N₄ with 4.3 NH₂ and 4.3 NH per nm²", "species": "HfBr4 (hafnium tetrabromide), after a reaction on the surface. It is split into Br3Hf (bonded to the surface's N) and Br (bonded to the surface's Si). Within the adsorbate 1 Br–Hf bond opened. Within the slab 2 Si–N bonds opened and 1 Si–N bond formed.", "structure_from": "r²SCAN+rVV10 in our DFT code relaxed it, after a search with a learned potential. That search was for the whole adsorbate and met this product on the way, so other products may lie lower, and the barrier to it wasn't calculated. In that functional it lies at -2.29 eV from the clean slab and the free adsorbate.", "series": ["Core levels of the products of the adsorption of compounds of Hf on amorphous Si₃N₄ with 4.3 NH₂ and 4.3 NH per nm², changing the ligands"], "slab": "The slab was cut from a glass that learned NEP potentials quenched from the melt, and that r²SCAN+rVV10 relaxed to zero stress. Its lower part is held, and the cut bonds there are capped with H. The learned PET-MAD-S 1.6 annealed both the glass and the slab's top, and r²SCAN+rVV10 then chose among several forms. Here its cell has 31 Si, 46 N, 28 H, Hf and 4 Br in all, on 1.16 nm², which makes 0.86 of the added species per nm². This is one patch of 1.2 nm² of one glass, whose sites differ from each other and from other patches'. Its top has tetrahedra that share an edge, which may be unusually reactive. The clean face is metastable, as a rearranged form of a slab of 105 atoms lies about 2.9 eV lower in r²SCAN+rVV10.", "definition": "A binding energy is the energy that takes one electron out of that atom's core shell, with the other electrons relaxed and the nuclei held, as in the main line of an X-ray photoelectron spectrum (XPS). It counts from the clean face's vacuum level, with the substrate's own lines held where they are on the clean face, as spectra are aligned in practice. A measured spectrum counts from the sample's Fermi level, and so lies several eV lower, so it's the distances between the lines here, the substrate's included, that compare with one. A shift is this line less the other, so that a positive one is a higher binding energy. Its initial-state part is the change in the depth of the shell's Kohn–Sham level without a hole, and its final-state part is the rest, which is negative where the hole is better screened. Satellites, multiplets and vibrations are left out.", "method": "Plane-wave PAW DFT in VASP 6.6.1, in r²SCAN, HSE06 and PBEsol, all on that one structure, with a cutoff of 450 eV, real-space projectors, Gaussian smearing of 0.05 eV, the Γ point, and the Coulomb kernel cut off across the vacuum. The PAW files are Si_GW, N_GW, H, Hf_sv_GW and Br_GW. Each energy is the difference of two self-consistent total energies, with and without the hole (ΔSCF). The hole is spherical and has no spin, and the rest of the core is frozen. The runs have no spin. The electron leaves the slab. Our own classical correction turns the thin slab, with a hole in every cell, into a thick solid with one hole. It treats the hole as a charge in a layered dielectric (after Komsa and Pasquarello, Phys. Rev. Lett. 110, 095505, 2013), whose permittivity is the slab's own answer to a field in r²SCAN. With a hole the bands' fillings are held, with few or no empty bands, so VASP's warnings of too few bands and of their order are expected. The energy is minimised until a step gains under 3 meV, or for at most 16 steps (twice, if those still gain over 30), in PBEsol from the ground state's orbitals, and then in each other functional from the last one's. That aims at the state which grows out of the ground state, though where the hole pulls an empty level down, electrons can drift into it. Charges are Bader's, from critic2, and count the hole's own. They're only a rough guide to a shift, since a hole makes its atom's basin swell, and the border between two atoms of one element moves easily. So a species' gain of Bader electrons overstates what the hole draws from the slab, most of all where its atom is bonded to the surface. A bond here is a distance within about 0.4 Å of the sum of two covalent radii.", "scale": "The calculation gives only differences, so each functional is made to match one measured line of each element, which no shift depends on: Hf 4f7/2 at 14.2 eV from the Fermi level in hafnium (as given by the X-Ray Data Booklet), with HSE06 made to match r²SCAN on HfCl4 gas instead; Br 3d5/2 at 77.36 eV in HBr gas (as given by Beach, 1985); N 1s at 405.52 eV in NH3 gas (as given by Jana and Herbert, 2023); Si 2p3/2 at 107.1 eV in SiH4 gas (our estimate from the 107.3 eV that Ozaki et al., 2016 give for Si 2p, which we take for the doublet's centre). ", "known_errors": "Our lab check was on OH, water and small molecules on oxides, half of them on TiO₂. r²SCAN missed 14 measured shifts between two lines of one element in one sample by 0.30 eV on average, or 11% of their mean size (HSE06 by 0.31 eV and PBEsol by 0.29 eV), and by 1.1 at most, and had the right sign in 14 of the 14 of 0.2 eV or more. It missed 4 distances between lines of unlike elements by 0.34 eV on average, or 0.16% (HSE06 by 0.26 eV and PBEsol by 0.53 eV), and by 0.5 at most. That met our own marks. It had no case like this one, with such a species on this sort of substrate, so these values' errors may be larger. A transition metal's own line in a compound is less sure: r²SCAN missed 6 measured shifts of Ti, Cr, Fe and Co between gases by 0.45 eV on average, or 18% (HSE06 by 0.30 eV). The scale of Hf is set in a metallic crystal, and carries over to other materials less well. On such scales r²SCAN's binding energies of gases were off from measurements by -0.1 to +0.1 eV for Sn, -1.2 to -0.3 eV for Ti, -1.1 to -0.3 eV for Cr, +0.3 to +0.4 eV for Fe and +0.2 to +0.9 eV for Co (at most 0.3%), and no other element was tested. A distance between such a line and another element's has that error too, and shifts between like compounds should be surer. On the molecules by which we chose the PAW files, r²SCAN's shifts differed on average from those of all-electron PySCF, whose whole core relaxes, by 0.04 eV for Hf (2%; 3 molecules; 0.25 eV in the final-state part alone), 0.08 eV for Br (3%; 4 molecules; 0.01 eV in the final-state part alone), 0.04 eV for N (1%; 8 molecules; 0.02 eV in the final-state part alone) and 0.18 eV for Si (7%; 6 molecules; 0.11 eV in the final-state part alone). In tests on a few insulators and semiconductors, a line moved by 0.03 eV on average and 0.16 at most with the holes twice as far apart, at the same coverage (21 holes, in PBEsol); by 0.03 eV on average and 0.10 at most with a thicker slab (9 holes, in PBEsol); by 0.01 eV on average and 0.08 at most with a finer k-mesh (15 holes, in PBEsol); by 0.03 eV on average and 0.13 at most with a cutoff of 600 eV and exact projectors (9 holes, in r²SCAN). Between our thin slabs of one compound, the distance of the substrate's own lines from each other varies by up to about 0.4 eV (0.7 in SrTiO₃). No shift of a surface species from a free molecule was checked against measurements, and such a one also has the error of the face's vacuum level. The lines are for this coverage, and include the field of the species in the other cells. In three PBEsol tests outside metals, a quarter of the coverage moved a line by 0.14 to 0.37 eV, or 14 to 27% of the species' change to the vacuum level. A line also depends on its structure: bonds 0.02 Å shorter moved one molecule's Hf 4f by 0.22 eV.", "not_calculated": "The lines of 1 further sort of atom in or beside the species.", "substrate": {"about": "Its own lines are of a hole on one atom near the clean slab's middle, which is only 5 Å under its outermost atoms, moved by their initial-state shifts to the mean of that element's atoms there.", "binding_energy_eV": {"Si 2p3/2": {"r²SCAN": 105.23, "HSE06": 105.27, "PBEsol": 105.11}, "N 1s": {"r²SCAN": 401.02, "HSE06": 401.07, "PBEsol": 401.17}}, "standard_deviation_of_those_atoms'_levels_in_r²SCAN_eV": {"Si": 0.29, "N": 0.36}, "electronic_permittivity_in_the_slab's_middle_in_r²SCAN": 4.1, "change_of_the_vacuum_level_from_the_clean_face's_in_r²SCAN_eV": 1.63}, "lines": [{"line": "Hf 4f7/2", "atom": "Hf1", "which_is": "Hf in Br3Hf, bonded to 3 Br, and to 2 N of the surface", "atoms_like_it_with_itself": 1, "bond_lengths_ang": {"Br": [2.48, 2.51, 2.54], "surface N": [2.16, 2.23]}, "height_over_the_clean_face's_outermost_heavy_atom_ang": 0.5, "doubt": "Its energy was slow to settle, probably as electrons drifted into a level that the hole pulls down. So every functional's value may include some or all of that transfer, and a measured line may be split, or lie higher. ", "binding_energy_eV": {"r²SCAN": 20.99, "HSE06": 21.02, "PBEsol": 20.61}, "shifts": [{"from": "free HfBr4's Hf bonded to 4 Br", "eV": {"r²SCAN": -2.89, "HSE06": -2.86, "PBEsol": -2.89}, "initial-state_part_in_r²SCAN_eV": -1.77, "final-state_part_in_r²SCAN_eV": -1.12}], "in_r²SCAN": {"bader_charge_without_and_with_the_hole_e": [2.3, 2.21], "species'_gain_of_bader_electrons_with_the_hole": 0.42, "correction_for_the_hole's_images_already_included_eV": 2.65}}, {"line": "Br 3d5/2", "atom": "Br2", "which_is": "Br, bonded to Si of the surface", "atoms_like_it_with_itself": 1, "bond_lengths_ang": {"surface Si": [2.26]}, "hydrogen_bonds": ["accepted from N, 2.71 Å from the H"], "height_over_the_clean_face's_outermost_heavy_atom_ang": 0.6, "binding_energy_eV": {"r²SCAN": 73.39, "HSE06": 73.39, "PBEsol": 73.41}, "shifts": [{"from": "free HfBr4's Br bonded to Hf", "eV": {"r²SCAN": -2.79, "HSE06": -2.81, "PBEsol": -2.77}, "initial-state_part_in_r²SCAN_eV": -1.89, "final-state_part_in_r²SCAN_eV": -0.9}], "in_r²SCAN": {"bader_charge_without_and_with_the_hole_e": [-0.72, 0.04], "species'_gain_of_bader_electrons_with_the_hole": 0.21, "correction_for_the_hole's_images_already_included_eV": 2.56}}, {"line": "Br 3d5/2", "atom": "Br3", "which_is": "Br in Br3Hf, bonded to Hf", "atoms_like_it_with_itself": 1, "bond_lengths_ang": {"Hf": [2.54]}, "height_over_the_clean_face's_outermost_heavy_atom_ang": 2.3, "binding_energy_eV": {"r²SCAN": 72.63, "HSE06": 72.65, "PBEsol": 72.69}, "shifts": [{"from": "free HfBr4's Br bonded to Hf", "eV": {"r²SCAN": -3.55, "HSE06": -3.56, "PBEsol": -3.49}, "initial-state_part_in_r²SCAN_eV": -2.56, "final-state_part_in_r²SCAN_eV": -0.99}], "in_r²SCAN": {"bader_charge_without_and_with_the_hole_e": [-0.61, 0.1], "species'_gain_of_bader_electrons_with_the_hole": 0.21, "correction_for_the_hole's_images_already_included_eV": 2.83}}, {"line": "Br 3d5/2", "atom": "Br4", "which_is": "Br in Br3Hf, bonded to Hf", "atoms_like_it_with_itself": 2, "bond_lengths_ang": {"Hf": [2.51]}, "hydrogen_bonds": ["accepted from N, 2.53 Å from the H"], "height_over_the_clean_face's_outermost_heavy_atom_ang": 1.4, "binding_energy_eV": {"r²SCAN": 73.35, "HSE06": 73.37, "PBEsol": 73.39}, "shifts": [{"from": "free HfBr4's Br bonded to Hf", "eV": {"r²SCAN": -2.82, "HSE06": -2.84, "PBEsol": -2.8}, "initial-state_part_in_r²SCAN_eV": -1.82, "final-state_part_in_r²SCAN_eV": -1.0}], "in_r²SCAN": {"bader_charge_without_and_with_the_hole_e": [-0.59, 0.1], "species'_gain_of_bader_electrons_with_the_hole": 0.19, "range_of_the_like_atoms'_initial-state_shifts_from_this_one_eV": [0.0, 0.17], "correction_for_the_hole's_images_already_included_eV": 2.74}}, {"line": "N 1s", "atom": "N5", "which_is": "surface N bonded to 2 Si, and to Hf of the species", "atoms_like_it_with_itself": 1, "bond_lengths_ang": {"Si": [1.7, 1.75], "species Hf": [2.23]}, "hydrogen_bonds": ["accepted from N, 2.23 Å from the H"], "height_over_the_clean_face's_outermost_heavy_atom_ang": -1.5, "binding_energy_eV": {"r²SCAN": 400.84, "HSE06": 400.92, "PBEsol": 401.0}, "shifts": [{"from": "the substrate's own line", "eV": {"r²SCAN": -0.18, "HSE06": -0.15, "PBEsol": -0.17}, "initial-state_part_in_r²SCAN_eV": 0.23, "final-state_part_in_r²SCAN_eV": -0.41}], "in_r²SCAN": {"bader_charge_without_and_with_the_hole_e": [-2.15, -1.64], "correction_for_the_hole's_images_already_included_eV": 2.45}}, {"line": "Si 2p3/2", "atom": "Si6", "which_is": "surface Si bonded to 3 N, and to Br of the species", "atoms_like_it_with_itself": 1, "bond_lengths_ang": {"N": [1.71, 1.73, 1.73], "species Br": [2.26]}, "height_over_the_clean_face's_outermost_heavy_atom_ang": -1.3, "binding_energy_eV": {"r²SCAN": 105.81, "HSE06": 105.86, "PBEsol": 105.66}, "shifts": [{"from": "the substrate's own line", "eV": {"r²SCAN": 0.57, "HSE06": 0.59, "PBEsol": 0.56}, "initial-state_part_in_r²SCAN_eV": 0.44, "final-state_part_in_r²SCAN_eV": 0.13}], "in_r²SCAN": {"bader_charge_without_and_with_the_hole_e": [2.99, 2.68], "correction_for_the_hole's_images_already_included_eV": 2.44}}, {"line": "N 1s", "atom": "N7", "which_is": "surface N bonded to H and 2 Si, and to Hf of the species", "atoms_like_it_with_itself": 1, "bond_lengths_ang": {"H": [1.03], "Si": [1.77, 1.84], "species Hf": [2.16]}, "hydrogen_bonds": ["donated to N, 2.37 Å from the H"], "height_over_the_clean_face's_outermost_heavy_atom_ang": -0.9, "binding_energy_eV": {"r²SCAN": 402.08, "HSE06": 402.15, "PBEsol": 402.15}, "shifts": [{"from": "the substrate's own line", "eV": {"r²SCAN": 1.06, "HSE06": 1.08, "PBEsol": 0.98}, "initial-state_part_in_r²SCAN_eV": 0.97, "final-state_part_in_r²SCAN_eV": 0.09}], "in_r²SCAN": {"bader_charge_without_and_with_the_hole_e": [-1.94, -1.62], "correction_for_the_hole's_images_already_included_eV": 2.48}}, {"line": "Si 2p3/2", "atom": "Si8", "which_is": "surface Si bonded to 4 N", "atoms_like_it_with_itself": 1, "bond_lengths_ang": {"N": [1.72, 1.73, 1.76, 1.77]}, "height_over_the_clean_face's_outermost_heavy_atom_ang": -3.5, "binding_energy_eV": {"r²SCAN": 105.32, "HSE06": 105.36, "PBEsol": 105.17}, "shifts": [{"from": "the substrate's own line", "eV": {"r²SCAN": 0.08, "HSE06": 0.09, "PBEsol": 0.07}, "initial-state_part_in_r²SCAN_eV": 0.13, "final-state_part_in_r²SCAN_eV": -0.05}], "in_r²SCAN": {"bader_charge_without_and_with_the_hole_e": [3.06, 2.97], "correction_for_the_hole's_images_already_included_eV": 2.3}}], "agreement_of_the_functionals": {"shifts_whose_sign_they_agree_on": 7, "shifts_whose_sign_they_disagree_on": 0, "other_shifts_within_0.1_eV_of_zero_in_one_or_more": 1, "their_mean_span": "0.04 eV, or 3% of the shifts' mean size"}, "clean_face's_top_atoms'_binding_energies_in_r²SCAN_eV": ["N bonded to 2 H and Si, 1.0 Å deep: 402.50", "Si bonded to 4 N, 2.6 Å deep: 105.38", "N bonded to H and 2 Si, 2.2 Å deep: 401.38", "N bonded to 3 Si, 3.2 Å deep: 400.43", "N bonded to 3 Si, 3.0 Å deep: 401.13"], "structure": {"about": "In Å, with z along the outward normal. The atoms with lines are numbered, and the rest of the species and the slab's nearest atoms follow.", "cell_ang": [[10.728, 0.0, 0.0], [0.593, 10.854, 0.0], [0.0, 0.0, 22.0]], "atoms": ["Hf1 0.00 0.00 0.00", "Br2 -4.37 2.58 0.04", "Br3 1.86 -0.18 1.73", "Br4 -1.13 -2.05 0.90", "N5 -0.96 -0.11 -2.00", "Si6 -3.64 3.58 -1.85", "N7 1.63 -0.11 -1.40", "Si8 -1.80 2.81 -4.06", "Br -0.81 2.23 0.74", "H 2.00 -1.04 -1.19", "Si 0.50 -0.13 -2.85", "N -3.39 5.21 -1.41", "N -3.07 2.21 -5.06", "N -4.96 3.52 -2.97", "N -2.26 2.70 -2.41", "Si -2.20 -1.19 -2.61", "N -0.52 1.94 -4.91", "N -1.40 4.53 -4.15", "Si 2.74 0.76 -2.48", "H -2.06 1.83 -1.91", "H -3.84 5.49 -0.55", "H -2.44 5.58 -1.45", "N 1.47 1.09 -3.58", "H -3.15 -1.39 -0.47", "H -4.64 0.56 -1.75", "H 1.33 3.73 -0.03", "N 0.99 -1.52 -3.68", "N 3.65 -0.56 -3.21", "Si -2.79 2.84 -6.65", "N -1.45 -2.69 -2.94", "Si 1.00 2.53 -4.40", "N -3.44 -1.36 -1.44", "H -4.23 6.18 -2.94"]}, "run_times": ["the ground state of a slab in VASP, in PBEsol and then r²SCAN and then HSE06, with its answer to a field (110 atoms): 715 s on 16 vCPUs (AMD EPYC).", "a core hole of a slab in VASP, in PBEsol and then r²SCAN and then HSE06, 8 runs (110 atoms): 337 to 705 s each on 16 vCPUs (AMD EPYC, Intel Xeon)."]}